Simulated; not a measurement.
{"formula": "CuScSe2", "space_group": "Pnma", "property": "band gap", "method": {"name": "HSE06, without phonons or spin–orbit coupling, but for the values that name the coupling", "program": "dft", "known_error": "In our tests on 80 compounds of Cu or Ag, HSE06 missed the measured gap by 0.35 eV on average, and was usually too narrow."}, "notes": ["HSE06's band edges were sought on its k-mesh, at points where the ground state's bands lie at or near their edges, and where its own levels pointed to a narrower gap. So a place that symmetry doesn't fix is usually taken from those bands, and is only rough.", "Coordinates of k are in the reciprocal axes of the conventional cell."], "values": {"band_gap_eV": 1.77, "gap_type": "indirect", "valence_top_at": "Γ", "conduction_bottom_at": "near k = (0, 0, 0.4)", "least_direct_gap_eV": 1.93, "least_direct_gap_at": "Γ", "band_gap_with_spin_orbit_eV": 1.7}, "structure": {"cell": {"a": 13.348, "b": 3.917, "c": 6.36}, "sites": [["Cu", "4c", 0.0486, 0.25, 0.1192], ["Sc", "4c", 0.369, 0.25, 0.9808], ["Se", "4c", 0.045, 0.25, 0.7357], ["Se", "4c", 0.2131, 0.25, 0.2639]], "relaxed_in": "r²SCAN", "starting_structure": "a calculated one from the Alexandria database"}, "ground_state": {"method": "r²SCAN", "program": "dft", "energy_above_hull_meV_per_atom": 10, "band_gap_eV": 1.11, "magnetic_order": "none"}, "notes_on_the_results": {"notes": ["The gap with spin–orbit coupling is HSE06's, less the 0.07 eV that the coupling takes from the gap in r²SCAN on this structure.", "The remaining notes are on the crystal's structure and ground state.", "The crystal lies 10 meV per atom above another structure of this formula, one from the Materials Project in space group C2/m."]}, "run_times": {"this_property": ["HSE06 single point with band energies (16 atoms, 64 k-points, bands at 2 k-points): 55 s on 16 vCPUs (AMD EPYC).", "r²SCAN+SOC single point with band energies (16 atoms, 30 k-points, with a search for the band edges over many further k-points): 22 s on 16 vCPUs (AMD EPYC).", "Together these used 21 vCPU-minutes.", "Of these, the runs added for a study of the band edges with spin–orbit coupling (methods run: r²SCAN+SOC) used 5.9 vCPU-minutes.", "A calculation may also rest on runs that weren't added for it."]}}